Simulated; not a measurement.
{"formula": "V6MoAl", "space_group": "Pm-3", "property": "orbital make-up of the electronic states", "method": {"name": "r²SCAN, with Löwdin's projections of the states", "program": "our DFT code", "known_error": "In our tests on 61 crystals, our DFT code and VASP agreed within 0.05 eV on a centre and 1 point on a share nine times in ten, but another choice of orbitals often changes a share by 10 to 60% of itself, and typically moves a centre by 0.1 eV, or by 0.3 for an early metal's d and 0.7 for a metal's p."}, "notes": ["Our DFT code projects the states on free atoms' orbitals, made orthogonal by Löwdin's method, and our own script averages over energy, so counts and shares are approximate.", "A shell's centre is the mean energy of the middle 80% of its filled states, over all its element's atoms, and its marks are the means around their 10% and 90% points. Its count includes its share of the bonds, so a formally empty shell has one too.", "Energies are from the Fermi level, and states are counted down to −17 eV. A shell may have gaps between its marks, so its centre is a mean and needn't be a level. Weight in a distant band can pull a mark far out, and the centre too.", "Densities of states are of both spins, and are converged to about 5%, except beside narrow peaks and in dips. Those at the Fermi level are averaged over about 0.1 eV, so beside a steep edge they take in its tail.", "The rest of the states lies in shells that aren't named, such as most elements' outer s, or in no orbital, as between the atoms. Most metals' empty p shells aren't projected on, so their neighbours' counts and shares take in part of that weight."], "caution": "The crystal's structure or ground state is in some doubt; see the notes after the results.", "values": {"filled_shells": {"V 3d": {"electrons_per_atom": 4.0, "centre_eV": -1.45, "lower_mark_eV": -3.3, "upper_mark_eV": -0.3}, "Mo 4d": {"electrons_per_atom": 5.5, "centre_eV": -2.27, "lower_mark_eV": -3.6, "upper_mark_eV": -0.7}, "Al 3p": {"electrons_per_atom": 2.6, "centre_eV": -2.71, "lower_mark_eV": -4.6, "upper_mark_eV": -1.1}}, "states_at_the_fermi_level_per_eV_per_atom": 0.93, "mean_states_per_eV_per_atom_in_ranges_from_the_fermi_level": {"−1.5 to 0 eV": 1.41, "−0.3 to 0 eV": 0.97, "0 to 0.3 eV": 0.8, "0 to 1.5 eV": 0.84}, "shares_at_the_fermi_level_percent": {"V 3d": 82, "Mo 4d": 6, "Al 3p": 1, "the rest": 11}, "states_at_the_fermi_level_per_eV_per_atom_of_its_element": {"V 3d": 1.02, "Mo 4d": 0.43, "Al 3p": 0.1}}, "structure": {"cell": {"a": 4.796}, "sites": [["V", "6f", 0.2476, 0, 0.5], ["Mo", "1a", 0, 0, 0], ["Al", "1b", 0.5, 0.5, 0.5]], "relaxed_in": "r²SCAN", "starting_structure": "a guess, made by putting other elements into a known structure and scaling its cell"}, "ground_state": {"method": "r²SCAN", "program": "our DFT code", "energy_above_hull_meV_per_atom": 87, "magnetic_order": "none"}, "notes_on_the_results": {"notes": ["Within 1.5 eV of the Fermi level the density of states, per eV and atom and averaged over about 0.1 eV, is highest (1.90) at −0.45 eV. It stays above half of that from −1.93 to −0.18 eV, which reaches beyond those 1.5 eV. Within 1.5 eV of the Fermi level it is lowest (0.69) at +0.50 eV.", "The remaining notes are on the crystal's structure and ground state.", "Another structure of this formula, one from OQMD in space group Amm2, lies 39 meV per atom below the crystal."]}, "run_times": {"this_property": ["Our DFT code, r²SCAN single point with density of states (8 atoms, 8×8×8 k-mesh, 14×14×14 k-mesh for the density of states): 36 s on 4 vCPUs (Intel Xeon)."]}}